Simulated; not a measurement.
{"formula": "Ba12MgZn5", "space_group": "Immm", "property": "relaxed structure and formation energy", "method": {"name": "r²SCAN", "program": "dft", "known_error": "On alloys and other crystals with few anions or none in our tests, it missed measured formation enthalpies by 0.05 eV per atom and volumes by 1.5% on average. Its competing phases and elements may have used any of our builds. Put on one zero, their energies agreed within 0.13 meV per atom in nine of ten, but about one magnetic run in fifty ended in another state."}, "notes": ["A learned potential took the relaxation's first steps, and DFT finished it. No distortion of lower symmetry was looked for, except any that an order of spins or orbitals brings, so the crystal may be unstable against one.", "The hull is built from a list of measured and predicted phases of these elements, in the same method. Most of those were relaxed by a learned potential and then loosely by DFT, which in a few left the potential's cell as it was.", "The states at the Fermi level are averaged over about 0.1 eV.", "A label such as Ba1 counts that element's sites, in the structure's order.", "The formation energy is relative to bcc Ba, hcp Mg and hcp Zn.", "Our list of phases has no other structure of this formula, so none was compared.", "r²SCAN can give a metal moments that are too large, or that the real one lacks, and can choose the wrong order."], "values": {"formation_energy_eV_per_atom": -0.101, "energy_above_hull_meV_per_atom": 31, "cohesive_energy_eV_per_atom": 1.96, "band_gap_eV": 0.0, "states_at_fermi_level_per_eV_per_atom": 0.73, "unenhanced_sommerfeld_coefficient_mJ_per_K2_per_mol_of_atoms": 1.72, "density_g_per_cm3": 4.06, "volume_Å3_per_atom": 45.45, "magnetic_order": "ferromagnetic", "kind_of_order_is_decided_in_this_method": true, "net_moment_μB_per_formula_unit": 1.12, "dimensions_of_bonding": 3, "is_polar": false, "nearest_neighbours_Å": {"Zn–Zn": 2.52, "Ba–Zn": 3.44, "Ba–Mg": 3.85}, "neighbours": {"Ba1": "2 Zn at 3.44 and 3.55 Å, 1 Mg at 3.85 Å and 9 Ba at 4.21 to 4.50 Å [1 more Zn at 4.30 Å]", "Ba2": "3 Zn (1 at 3.45 and 2 at 3.48 Å), 10 Ba at 4.10 to 4.54 Å and 1 Mg at 4.16 Å", "Ba3": "4 Zn (2 at 3.53, 1 at 3.67 and 1 at 3.71 Å) and 9 Ba at 4.09 to 4.54 Å", "Mg": "8 Ba (4 at 3.85 and 4 at 4.16 Å)", "Zn1": "8 Ba (4 at 3.55 and 4 at 3.71 Å)", "Zn2": "8 Ba (2 at 3.44, 4 at 3.48 and 2 at 3.67 Å)", "Zn3": "1 Zn at 2.52 Å and 6 Ba (2 at 3.45 and 4 at 3.53 Å)"}, "lowest_mixture_of_other_formulas": [{"formula": "Ba2Zn", "space_group": "I4/mmm", "share_of_atoms": 0.833, "formation_energy_eV_per_atom": -0.149, "structure_is_from": "the Materials Project"}, {"formula": "BaMg2", "space_group": "P6_3/mmc", "share_of_atoms": 0.083, "formation_energy_eV_per_atom": -0.097, "structure_is_from": "the Materials Project"}, {"formula": "Ba", "share_of_atoms": 0.083}], "energy_above_that_mixture_meV_per_atom": 31}, "structure": {"cell": {"a": 11.351, "b": 11.868, "c": 12.147}, "sites": [["Ba", "8l", 0, 0.1777, 0.265], ["Ba", "8m", 0.3187, 0, 0.1687], ["Ba", "8n", 0.2276, 0.3277, 0], ["Mg", "2a", 0, 0, 0], ["Zn", "2c", 0.5, 0.5, 0], ["Zn", "4h", 0, 0.3389, 0.5], ["Zn", "4j", 0.5, 0, 0.3963]], "relaxed_in": "r²SCAN", "before_relaxation": {"source": "a calculated one from the Alexandria database", "space_group": "Immm", "cell": {"a": 11.365, "b": 11.778, "c": 12.1}, "sites": [["Ba", "8l", 0, 0.182, 0.2597], ["Ba", "8m", 0.3123, 0, 0.1695], ["Ba", "8n", 0.2324, 0.3262, 0], ["Mg", "2a", 0, 0, 0], ["Zn", "2c", 0.5, 0.5, 0], ["Zn", "4h", 0, 0.3407, 0.5], ["Zn", "4j", 0.5, 0, 0.393]]}}, "run_times": {"relaxation_and_ground_state": ["The learned potential PET-MAD, first guess at the structure, which DFT may not use (18 atoms): 18 s on 4 vCPUs (AMD EPYC).", "r²SCAN single point, 2 runs (18 atoms): 36 s (45 k-points, light settings) and 3.2 min (16 k-points, spin-polarised) on 4 vCPUs (Intel Xeon).", "r²SCAN single point, 11 runs (spin-polarised, light settings): from 19 s (18 atoms, 45 k-points) to 3.0 min (36 atoms, 32 k-points) on 16 vCPUs, summing to 12 min.", "r²SCAN relaxation, 6 runs (spin-polarised): from 77 s (18 atoms, 72 k-points, 6 steps) to 3.4 min (36 atoms, 30 k-points, 7 steps) on 16 vCPUs, summing to 15 min.", "r²SCAN single point with band energies (18 atoms, 108 k-points, bands at 51 k-points, spin-polarised): 3.0 min on 16 vCPUs (Intel Xeon).", "Together these used 8.3 vCPU-hours."]}}